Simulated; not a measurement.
{"formula": "La5PtAg4", "space_group": "P4/mmm", "property": "electric field gradients and quadrupole couplings", "method": {"name": "r²SCAN", "program": "dft", "known_error": "These runs use's own PAW data, which differ from the ground state's."}, "notes": ["The gradients are for atoms at rest. Vzz is the tensor's principal value of largest size. A coupling is the size of eQVzz/h, for the isotope's tabulated quadrupole moment Q (Stone, IAEA, INDC(NDS)-0833, 2021). A site's number counts its element's sites in the structure's order.", "Spin–orbit coupling is left out, which can move the gradients at and beside Pt. In our tests it moved some heavy elements' by next to nothing, and Bi's in Bi₂Se₃ by over half.", "We haven't compared a gradient at Pt with measurement, so the known error doesn't cover it."], "caution": "Some of these results are doubtful; see the notes after them.", "values": {"sites": {"La1": {"Vzz_1e21_V_per_m2": -1.63, "asymmetry": 0.0, "isotope": "139La", "quadrupole_coupling_size_MHz": 8.14, "highest_NQR_line_MHz": 1.74}, "La2": {"Vzz_1e21_V_per_m2": -2.5, "asymmetry": 0.0, "isotope": "139La", "quadrupole_coupling_size_MHz": 12.5, "highest_NQR_line_MHz": 2.67}, "La3": {"Vzz_1e21_V_per_m2": 3.77, "asymmetry": 0.0, "isotope": "139La", "quadrupole_coupling_size_MHz": 18.8, "highest_NQR_line_MHz": 4.03}, "Pt": {"Vzz_1e21_V_per_m2": -1.85, "asymmetry": 0.0, "Vzz_axis": "along c"}, "Ag1": {"Vzz_1e21_V_per_m2": -0.34, "asymmetry": 0.0}, "Ag2": {"Vzz_1e21_V_per_m2": 0.35, "asymmetry": 0.0}}}, "structure": {"cell": {"a": 3.776, "c": 19.004}, "sites": [["La", "1a", 0, 0, 0], ["La", "2g", 0, 0, 0.204], ["La", "2g", 0, 0, 0.4108], ["Pt", "1d", 0.5, 0.5, 0.5], ["Ag", "2h", 0.5, 0.5, 0.102], ["Ag", "2h", 0.5, 0.5, 0.3028]], "relaxed_in": "r²SCAN", "starting_structure": "a calculated one from the Alexandria database"}, "ground_state": {"method": "r²SCAN", "program": "dft", "energy_above_hull_meV_per_atom": 37, "magnetic_order": "none"}, "notes_on_the_results": {"notes": ["At Pt, a coarser mesh of k-points changes the gradient by 13%.", "By Löwdin's projections in the DFT code, Pt's d orbitals hold 9.01 electrons, and dxy + dx²−y² − (dxz + dyz)/2 − dz² is 0.00, with z along the axis of Vzz. These counts move charge from anions to cations, so they compare only between sites with like neighbours, and to about 0.03 electron. A positive imbalance makes Vzz more positive, but uneven p orbitals, which aren't counted, often outweigh it.", "The gradient at Pt is what is left of large parts that cancel.", "At La1, La2, La3, Ag1 and Ag2, a coarser mesh of k-points may change the gradient by up to a quarter, or by 0.04 × 10²¹ V/m² where it is small."]}, "run_times": {"this_property": ["r²SCAN single point with electric field gradients (10 atoms, 1,350 k-points): 75 s on 4 vCPUs (Intel Xeon).", "r²SCAN single point with electric field gradients on a coarser k-mesh as a check (10 atoms, 676 k-points): 1.8 min on 4 vCPUs (Intel Xeon).", "r²SCAN single point (10 atoms, 324 k-points): 31 s on 4 vCPUs (Intel Xeon).", "Together these used 14 vCPU-minutes."]}}